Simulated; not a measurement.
{"material": "Ruddlesden–Popper Sr₃Hf₂O₇, as a (001) film at +2% biaxial strain", "wanted": "its permittivity, soft modes and gap, as a capacitor's dielectric", "series": ["Ruddlesden–Popper Sr₃M₂O₇, as a (001) film at +2% biaxial strain: M changes", "Ruddlesden–Popper Srₙ₊₁HfₙO₃ₙ₊₁, as a (001) film at +2% biaxial strain: n changes", "Ruddlesden–Popper Sr₃Hf₂O₇, as a (001) film under biaxial strain: the strain changes", "Ruddlesden–Popper A₃Hf₂O₇, as a (001) film at +2% biaxial strain: A changes"], "method": "Plane-wave PAW DFT in VASP 6.6.1 (a patched build, r10), at 0 K and without spin, in a neutral periodic cell, Sr₆Hf₄O₁₄. It has a cutoff of 600 eV, mostly the GW potentials, a correction for Pulay stress, and 16 k-points, moved a quarter of a step off Γ. The learned potential PET-MAD searched for distortions from 33 shaken starts, and PBEsol relaxed its lowest 3 minima and went on from the lowest. Each functional relaxed the atoms and the lattice itself, and went on downhill wherever a vibration at Γ was unstable, alone or with a strain, whose stiffness was taken from the learned potential. So only distortions with this cell's period were tried. The film is a bulk cell with no surfaces, which can stretch and shear out of its plane. Its strain is counted from the stress-free cell's lattice in the same functional, made tetragonal at its own volume, and is positive in tension. Force constants are by central differences: along all 69 directions in PBEsol, and along the soft and polar ones (15 in r²SCAN+rVV10 and 16 in the LDA) in the others, with PBEsol's between the rest. Optical permittivities and Born charges are by perturbation theory, which VASP doesn't have for meta-GGAs. So each permittivity that is labelled r²SCAN+rVV10 has that functional's structure and forces, but PBEsol's optical part and Born charges on that structure. For fields of 1 MV/cm, the atoms are relaxed at fixed strain under the field's forces on their zero-field Born charges, with the symmetry that the field leaves. Gaps are on a finer mesh through Γ. A hybrid's is for the r²SCAN+rVV10 structure, as PBEsol's gap there plus the hybrid's change from it on a coarse mesh. The dielectric-dependent hybrid is PBE0 with its share of exact exchange set to 1 over PBEsol's mean optical permittivity there.", "definitions": "Permittivities are relative and at fixed strain, for one domain with classical ions at 0 K, and have no part from moving walls, hopping defects or carriers. a, b and c are the conventional axes of the ideal Ruddlesden–Popper structure, as this cell deforms them. Where it shears them, values along a, b and c are along the three perpendicular directions that lie nearest to them. A mean is a third of the trace. A numerical range is for every force constant being 0.1 eV/Å² stiffer or softer, and a permittivity is given as over a value where a direction that carries a dipole is too flat to resolve. The permittivity between two fields is the change in electric displacement over the change in field, each applied to the relaxed cell. An axis's soft mode is the lowest transverse vibration that gives at least a tenth of the ions' permittivity along it, or else the one that gives most. Where several give about a tenth, a slight change in the forces can change which that is. Even with no strain, a film's plane can split equal vibrations, and so their share. A negative frequency is an imaginary one. A polar distortion is one that allows a polarisation which the ions on their ideal sites wouldn't, and may be only a dopant's off-centring. Shifts are from the nearest ideal sites, less the anions' mean shift. Their polarisation has no part from the electrons, and includes that of the atoms that move around a dopant or vacancy, which isn't ferroelectricity. Space groups hold within 0.012 Å, and coordinations are Hoppe's effective ones. A cell's framework is the bonds of the cations on Hf's sites, up to 1.3 times each one's mean length. The cell counts as its phase while it keeps most of the ideal framework's bonds, gains few others, and keeps roughly its shape, so it may be tilted, distorted, or rebuilt around a dopant.", "known_errors": ["Against measurements, where the first method is judged by marks that were set beforehand. In these checks alone, a cell with any polar distortion counts as having a 1/ε of 0, since none of the measured crystals is ferroelectric.", "1/ε of zirconates, hafnates, scandates and like perovskites at room temperature, in r²SCAN+rVV10, PBEsol and the LDA: 22 values are off by a mean 10%, 13% and 11%, or with signs −2.5%, −8% and −2.3% (mark 20%). That passes.", "1/ε between undoped oxides or their axes, in r²SCAN+rVV10, PBEsol and the LDA: 20 changes are off by 23%, 24% and 26% of their mean size (mark 50%); the sign is right in 20, 20 and 20 of 20 (mark 80%). That passes. Scored again afterwards, with each polar cell's own permittivity: 20 changes are off by 24%, 26% and 26% of their mean size; the sign is right in 20, 19 and 20 of 20.", "Anatase's soft mode under strain, with no measurement on strained rutile, in r²SCAN+rVV10, PBEsol and the LDA: 3 changes are off by 113%, 121% and 62% of their mean size (mark 50%); the sign is right in 3, 3 and 3 of 3 (mark 100%). That misses.", "The permittivity in a field has no check against measurements for such oxides.", "Undoped oxides' soft modes at room temperature, in r²SCAN+rVV10, PBEsol and the LDA: 11 values are off by a mean 17%, 27% and 15%, or with signs −14%, −27% and −9% (mark 15%). That misses.", "Lattice constants from rutile to RuO₂, IrO₂ and SnO₂, in r²SCAN+rVV10, PBEsol and the LDA: 6 changes are off by 10%, 17% and 16% of their mean size (mark 20%); the sign is right in 6, 6 and 6 of 6 (mark 100%). That passes.", "Undoped oxides' lattice constants at room temperature, in r²SCAN+rVV10, PBEsol and the LDA: 12 values are off by a mean 0.2%, 0.3% and 1.2%, or with signs −0.2%, −0.3% and −1.2% (mark 0.5%). That passes.", "Undoped oxides' optical permittivity, which for the first method is PBEsol's on its structure, in r²SCAN+rVV10, PBEsol and the LDA: 7 values are off by a mean 15%, 16% and 15%, or with signs 15%, 16% and 15% (mark 10%). That misses.", "Undoped oxides' gaps, mostly optical ones, in HSE06, the dielectric-dependent hybrid, r²SCAN+rVV10, PBEsol and the LDA: 18 values are off by a mean 8%, 6%, 29%, 42% and 40%, or with signs −2.6%, 3.0%, −29%, −42% and −40% (mark 10%); 11 changes are off by 38%, 20%, 38%, 48% and 43% of their mean size (mark 50%); the sign is right in 10, 11, 10, 9 and 10 of 11 (mark 80%). That passes.", "A ferroelectric cell's permittivity is that of one frozen domain. So a dopant or strain that makes it more polar can lower it here, and yet raise it at room temperature, by bringing the Curie point nearer. No such permittivity has a check against measurements.", "A finer k-mesh moved a soft mode's force constant by up to 0.1 eV/Å² in rutile, anatase and SrTiO₃, which is about 3% of a permittivity of 100, and 30% of one of 1,000. Equivalent axes can differ by as much. Four cases were repeated whole on finer meshes, which moved their gaps by under 1%.", "In the first 63 repeats in Quantum ESPRESSO, with other potentials, PBEsol's 1/ε differed by a median 3%. Soft crystals differed more: KTaO₃'s permittivity was about 330 here and 2,500 there, and BaO's 109 and 75.", "The learned potential slightly favours polar forms. Of the first 135 cells that were searched again from another seed, two ended lower, by 1 and 4 meV per formula unit. "], "doubts": ["Some of these results are doubtful; see the notes after them."], "static_permittivity_normal_to_the_film": {"r²SCAN+rVV10": 15.9, "PBEsol": 16.7, "LDA": 15.9}, "static_permittivity_along_a_b_c": {"r²SCAN+rVV10": [38.7, 38.7, 15.9], "PBEsol": [38.8, 38.8, 16.7], "LDA": [33.8, 33.8, 15.9]}, "mean_static_permittivity": {"r²SCAN+rVV10": 31.1, "PBEsol": 31.4, "LDA": 27.8}, "principal_static_permittivities": {"r²SCAN+rVV10": [15.9, 24.8, 52.6], "PBEsol": [16.7, 27.8, 49.7], "LDA": [15.9, 25.4, 42.2]}, "optical_permittivity_along_a_b_c": {"PBEsol on the r²SCAN+rVV10 structure": [4.21, 4.21, 4.18], "PBEsol": [4.21, 4.21, 4.16], "LDA": [4.23, 4.23, 4.18]}, "normal to the film": {"static_permittivity's_numerical_range": {"r²SCAN+rVV10": [15.7, 16.1], "PBEsol": [16.5, 17.0], "LDA": [15.7, 16.1]}, "permittivity_between_fields_of_±1_MV_per_cm": {"r²SCAN+rVV10": 15.9, "PBEsol": 16.7, "LDA": 15.9}, "polarisation_gained_in_each_field_uC_per_cm2": {"r²SCAN+rVV10": [1.32, 1.32], "PBEsol": [1.39, 1.39], "LDA": [1.32, 1.32]}, "energy_stored_in_each_field_J_per_cm3": {"r²SCAN+rVV10": [0.65, 0.65], "PBEsol": [0.7, 0.7], "LDA": [0.66, 0.66]}}, "soft_mode_along_a_b_c_per_cm": {"r²SCAN+rVV10": [88, 88, 142], "PBEsol": [90, 90, 139], "LDA": [108, 108, 146]}, "its_share_of_the_ions'_permittivity": {"r²SCAN+rVV10": [0.46, 0.46, 0.22], "PBEsol": [0.15, 0.15, 0.23], "LDA": [0.23, 0.23, 0.22]}, "the_cell's_lowest_and_highest_optical_vibration_per_cm": {"PBEsol": [65, 768]}, "gap_eV": {"r²SCAN+rVV10": 4.47, "PBEsol": 3.92, "LDA": 3.89, "HSE06": 5.54, "dielectric-dependent hybrid": 6.18}, "dielectric-dependent_hybrid's_share_of_exact_exchange": 0.238, "space_group": {"r²SCAN+rVV10": "Cmc2_1, with a polar distortion", "PBEsol": "Cmc2_1, with a polar distortion", "LDA": "Cmc2_1, with a polar distortion"}, "a_b_c_A": {"r²SCAN+rVV10": [4.16, 4.16, 20.491], "PBEsol": [4.162, 4.162, 20.41], "LDA": [4.125, 4.125, 20.214]}, "angles_deg": {"r²SCAN+rVV10": [90.0, 90.0, 90.0], "PBEsol": [90.0, 90.0, 90.0], "LDA": [90.0, 90.0, 90.0]}, "volume_per_formula_unit_A3": {"r²SCAN+rVV10": 177.32, "PBEsol": 176.75, "LDA": 172.02}, "mean_polar_shift_of_Hf_along_a_b_c_A": {"r²SCAN+rVV10": [-0.018, 0.018, 0.0], "PBEsol": [-0.026, 0.026, 0.0], "LDA": [-0.027, 0.027, 0.0]}, "polarisation_of_the_ions'_shifts_by_formal_charges_uC_per_cm2": {"r²SCAN+rVV10": 5.3, "PBEsol": 7.3, "LDA": 7.8}, "mean_angle_at_the_anions_that_join_octahedra_deg": {"r²SCAN+rVV10": 161.8, "PBEsol": 160.1, "LDA": 159.2}, "as_a_film": {"normal_along_a_b_c": [0.0, 0.0, 1.0], "mean_stress_in_the_plane_GPa": {"r²SCAN+rVV10": 4.7, "PBEsol": 4.6, "LDA": 4.9}, "energy_over_the_stress-free_cell_meV_per_formula_unit": {"r²SCAN+rVV10": 102.7, "PBEsol": 100.4, "LDA": 103.6}}, "what_explains_them_in_r²SCAN+rVV10": {"by_element": {"Sr": {"mean_bond_A": 2.657, "shortest_bond_A": 2.409, "coordination": 7.1, "largest_shift_A": 0.18, "mean_PBEsol_born_charge_along_a_b_c_e": [2.42, 2.42, 2.59]}, "Hf": {"mean_bond_A": 2.09, "shortest_bond_A": 2.056, "coordination": 6.0, "largest_shift_A": 0.08, "mean_PBEsol_born_charge_along_a_b_c_e": [5.59, 5.59, 5.3]}, "O": {"largest_shift_A": 0.42, "mean_PBEsol_born_charge_along_a_b_c_e": [-2.64, -2.64, -2.62]}}, "framework's_bonds": {"ideal": 24, "lost": 0, "new": 0}, "valence_edge": {"over_the_mean_potential_at_the_oxygen_cores_eV": 121.49, "elements'_shares": {"O": 0.95}}, "conduction_edge": {"over_the_mean_potential_at_the_oxygen_cores_eV": 125.96, "elements'_shares": {"Hf": 0.82, "Sr": 0.13, "O": 0.05}}}, "changes": {"from": "Ruddlesden–Popper Sr₃Hf₂O₇, as a (001) film at 0% biaxial strain", "1000 over the static permittivity normal to the film": {"r²SCAN+rVV10": 3.0, "PBEsol": 3.4, "LDA": 3.8, "methods_agree_on_the_sign": "yes"}, "1000 over the mean static permittivity": {"r²SCAN+rVV10": -10.0, "PBEsol": -8.3, "LDA": -7.2, "methods_agree_on_the_sign": "yes"}, "the permittivity between fields of ±1 MV/cm normal to the film": {"r²SCAN+rVV10": -0.8, "PBEsol": -1.0, "LDA": -1.1, "methods_agree_on_the_sign": "yes"}, "the gap, in eV": {"r²SCAN+rVV10": -0.33, "PBEsol": -0.28, "LDA": -0.28, "HSE06": -0.34, "dielectric-dependent hybrid": -0.33, "methods_agree_on_the_sign": "yes"}}, "r²SCAN+rVV10_structure": {"cell_A": [[4.16, 4.16, 0.0], [4.16, -4.16, 0.0], [-2.08, -2.08, -10.245]], "fractional_positions": {"Sr": "0.1736 0.4793 0.3747; 0.9960 0.5195 0.0000; 0.7011 0.9793 0.3747; 0.3264 0.9793 0.6253; 0.5040 0.0195 0.0000; 0.7989 0.4793 0.6253", "Hf": "0.3986 0.4990 0.8012; 0.1014 0.9990 0.1988; 0.9027 0.9990 0.8012; 0.5973 0.4990 0.1988", "O": "0.1602 0.2290 0.7777; 0.1175 0.7290 0.7777; 0.3660 0.5184 0.6045; 0.3825 0.2290 0.2223; 0.6832 0.2692 0.8298; 0.1340 0.0184 0.3955; 0.7384 0.0184 0.6045; 0.0698 0.9909 0.0000; 0.3398 0.7290 0.2223; 0.6466 0.7692 0.8298; 0.8168 0.7692 0.1702; 0.8534 0.2692 0.1702; 0.7616 0.5184 0.3955; 0.4302 0.4909 0.0000"}}, "notes_on_the_results": {"doubts": ["In r²SCAN+rVV10 and PBEsol the cell is polar, so its permittivity may be a frozen ferroelectric's, and far from that at room temperature."]}, "run_times": ["a search with the learned potential PET-MAD, 2 runs (24 atoms): 80 to 85 s each on 16 vCPUs (AMD EPYC, Intel Xeon).", "PBEsol relaxation in VASP, 7 runs (24 atoms): 112 to 443 s each on 16 vCPUs (AMD EPYC, Intel Xeon).", "PBEsol forces on displaced atoms in VASP, 8 runs (24 atoms): 928 to 1,387 s each on 16 vCPUs (AMD EPYC).", "r²SCAN+rVV10 relaxation in VASP, 2 runs (24 atoms): 882 to 1,103 s each on 16 vCPUs (AMD EPYC, Intel Xeon).", "PBEsol permittivity and Born charges by perturbation theory in VASP, 3 runs (24 atoms): 998 to 2,192 s each on 16 vCPUs (AMD EPYC, Intel Xeon).", "r²SCAN+rVV10 forces on displaced atoms in VASP, 9 runs (24 atoms): 661 to 1,152 s each on 16 vCPUs (AMD EPYC, Intel Xeon).", "r²SCAN+rVV10 relaxation under constant forces in VASP, 3 runs (24 atoms): 1,127 to 1,477 s each on 16 vCPUs (AMD EPYC).", "r²SCAN+rVV10 levels on a fine mesh in VASP (24 atoms): 272 s on 16 vCPUs (AMD EPYC).", "PBEsol relaxation under constant forces in VASP (24 atoms): 682 s on 16 vCPUs (AMD EPYC).", "PBEsol levels on a fine mesh in VASP, 3 runs (24 atoms): 129 to 154 s each on 16 vCPUs (AMD EPYC, Intel Xeon).", "LDA relaxation in VASP, 2 runs (24 atoms): 277 to 299 s each on 16 vCPUs (AMD EPYC).", "LDA forces on displaced atoms in VASP, 5 runs (24 atoms): 261 to 647 s each on 16 vCPUs (AMD EPYC, Intel Xeon).", "LDA permittivity and Born charges by perturbation theory in VASP (24 atoms): 1,000 s on 16 vCPUs (AMD EPYC).", "LDA relaxation under constant forces in VASP (24 atoms): 298 s on 16 vCPUs (AMD EPYC).", "LDA levels on a fine mesh in VASP (24 atoms): 266 s on 16 vCPUs (AMD EPYC).", "HSE06 single point in VASP, 2 runs (24 atoms): 759 to 1,193 s each on 32 vCPUs (AMD EPYC).", "dielectric-dependent hybrid single point in VASP (24 atoms): 1,003 s on 32 vCPUs (AMD EPYC)."]}